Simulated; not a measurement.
{"formula": "MgGa2S4", "space_group": "I-4", "property": "band gap", "method": {"name": "HSE06, without phonons or spin–orbit coupling, but for the values that name the coupling", "program": "dft", "known_error": "In our tests on 150 semiconductors to which it gave 1 to 4 eV, HSE06 missed the measured gap by 0.3 eV on average, and was up to about 1 eV too narrow in ionic ones."}, "values": {"band_gap_eV": 3.91, "gap_type": "direct", "valence_top_at": "Γ", "conduction_bottom_at": "Γ", "least_direct_gap_eV": 3.91, "band_gap_with_spin_orbit_eV": 3.9}, "structure": {"cell": {"a": 5.519, "c": 10.216}, "sites": [["Mg", "2a", 0, 0, 0], ["Ga", "2b", 0, 0, 0.5], ["Ga", "2c", 0, 0.5, 0.25], ["S", "8g", 0.2345, 0.239, 0.3682]], "relaxed_in": "r²SCAN", "starting_structure": "a calculated one from the Alexandria database"}, "ground_state": {"method": "r²SCAN", "program": "dft", "energy_above_hull_meV_per_atom": 6, "band_gap_eV": 3.36, "magnetic_order": "none"}, "notes_on_the_results": {"notes": ["The gap with spin–orbit coupling is HSE06's, less the 0.01 eV that the coupling takes from the gap in r²SCAN on this structure.", "The remaining notes are on the crystal's structure and ground state.", "The crystal lies 6 meV per atom above another structure of this formula, one from the Materials Project in space group C2/c."]}, "run_times": {"this_property": ["HSE06 single point with band energies (7 atoms, 32 k-points, bands at 4 k-points): 10 s on 16 vCPUs (AMD EPYC).", "r²SCAN+SOC single point with band energies (7 atoms, 4×4×4 k-mesh, with a search for the band edges over many further k-points): 13 s on 16 vCPUs (AMD EPYC).", "Together these used 6.1 vCPU-minutes.", "Of these, the runs added for a study of the band edges with spin–orbit coupling (methods run: r²SCAN+SOC) used 3.5 vCPU-minutes.", "A calculation may also rest on runs that weren't added for it."]}}